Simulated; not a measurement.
{"title": "Diffusion of La through HfB₂, by Hf vacancies", "series": ["Guests in HfB₂, on the Hf site", "La in conducting borides, oxides and phosphides, on a metal's site"], "method": "Plane-wave PAW DFT in our DFT code, in a neutral periodic cell of the ideal crystal, of fixed size, at 0 K, with no zero-point energy or spin–orbit coupling. The learned potential PET-OMat-S 1.0 proposed starting structures, and gives none of the values. r²SCAN relaxed them with quicker settings: a 2×2×2 k-mesh, a smearing of 0.2 eV, coarser grids, larger cores for a host's late metals, and plane waves that fade out around 390 eV. r²SCAN's energies are single points at those structures, on a 5×5×5 mesh (interpolated from a coarser one) with that cutoff at 390 eV and a search for lower electronic and magnetic states, and are extrapolated from a smearing of 0.1 eV to none. PBEsol, RPBE and optB86b-vdW gave single points on the coarse mesh, with spin only where r²SCAN has moments and with those structures stretched to each one's own lattice, and take r²SCAN's correction for the mesh.", "search": "The potential found 14 forms and tried 88 paths between them. r²SCAN then made 22 relaxations, screened the saddles that could matter by single points, and made 12 climbing-image elastic bands, from bent starts. No saddle's vibrations were calculated. The search allows one vacancy, within 5.7 Å of the guest, and at most one host atom on a wrong site, so it leaves out clusters of vacancies. This is diffusion through the perfect lattice, while in a real film grain boundaries are often much faster.", "definitions": "The migration barrier is the highest saddle of the lowest path found on which the guest can travel without end, over the defect's lowest form. The pair has to travel as a whole, so the vacancy must also get round the guest, or leave it and come back. A binding energy is positive where the two attract. The activation energies are the highest saddle over the lone guest on its site, with and without the cost of making the vacancy, and hold at low temperature while few guests are paired. But where a vacancy costs less than the binding energy, most guests on these sites are paired in equilibrium, so the one with equilibrium vacancies counts from the pair, and equals the migration barrier. Clusters aren't allowed for. A guest that prefers another sort of site has to pay that difference too. A removed host atom goes to a reservoir at either of two limits. Each is where the host meets that pure element (hexagonal close-packed Hf; α-rhombohedral B) or, if that comes first, where the other element's vacancies cost nothing. Each method has its own limits, which are named as in r²SCAN. These are outer bounds, which ignore antisites, the host's other compounds and any that the guest would form. A relaxation volume is by how much the defect would swell the crystal at a fixed shape (which the bulk modulus also assumes), and directions are on the conventional cell's three axes.", "known_errors": "Against measurements, the main method's activation energies with equilibrium vacancies, taken at a pure element's chemical potential or midway between the two and not at these records' narrower limits, were 51% off on average (2.25 eV, and at worst 101% too high, for Mo in MoSi₂) for 10 cases in TiC, ZrC, NbC, NiAl, MoSi₂, TiSi₂, CoSi₂ and TiN, and 9 were too high. That misses our mark for the values. The other functionals erred alike. The cell's size and the search's limits explain a part. The rest, which wasn't tested, is probably that real samples are off stoichiometry, and diffuse by clusters of defects or along boundaries. So diffusion in a real film may be many decades faster. The barrier wasn't checked apart from the other terms. In tests, a final mesh 1.6 times as dense moved 9 barriers by 0.01 eV on average (0.4% of their size, and 0.03 eV at most), and 21 vacancies' formation energies by 0.03 eV on average (1.4% of their size, and 0.13 eV at most). Cells of twice the size moved 14 barriers by 0.09 eV on average (3.0% of their size, and 0.39 eV at most), and 12 vacancies' formation energies by 0.07 eV on average (2.3% of their size, and 0.29 eV at most). VASP in our DFT code's place moved 7 barriers by 0.01 eV on average (0.3% of their size, and 0.02 eV at most), and 4 vacancies' formation energies by 0.01 eV on average (0.3% of their size, and 0.02 eV at most). The search can miss a lower path or form. Of 53 routes that a test searched again, twice as hard and with other potentials, 4 ended with a saddle or a resting form over 0.1 eV lower, and 2 with one that much higher, by up to 23% of the barrier. Binding energies are less sure in proportion. The denser mesh moved 7 of them by 0.03 eV on average (9% of their size, and 0.06 eV at most), and the larger cells moved 10 by 0.04 eV (10%, and 0.14 eV at most).", "host": {"name": "HfB₂", "structure": "AlB₂ type", "space_group": "P6/mmm (191)", "r²SCAN lattice constants, Å": [3.137, 3.137, 3.479], "r²SCAN bulk modulus, GPa": 258, "supercell": "192 sites, at least 12.55 Å from their images", "formation energy, eV per atom": {"r²SCAN": -1.07, "PBEsol": -1.08, "RPBE": -0.98, "optB86b-vdW": -1.04}, "r²SCAN mean Bader charges, e": {"Hf": 1.7, "B": -0.85}, "r²SCAN chemical potentials, in eV from the pure elements'": {"Hf-rich": {"Hf": 0.0, "B": -1.6}, "B-rich": {"Hf": -3.21, "B": 0.0}}}, "values": {"migration barrier, eV": {"r²SCAN": 6.29, "PBEsol": 6.39, "RPBE": 6.02, "optB86b-vdW": 6.17}, "vacancy's formation energy, eV": {"against pure Hf": {"r²SCAN": 4.62, "PBEsol": 5.1, "RPBE": 4.33, "optB86b-vdW": 4.76}, "Hf-rich": {"r²SCAN": 4.62, "PBEsol": 5.1, "RPBE": 4.33, "optB86b-vdW": 4.76}, "B-rich": {"r²SCAN": 1.41, "PBEsol": 1.86, "RPBE": 1.39, "optB86b-vdW": 1.63}}, "activation energy with equilibrium vacancies, eV": {"Hf-rich": {"r²SCAN": 10.96, "PBEsol": 11.55, "RPBE": 10.41, "optB86b-vdW": 10.99}, "B-rich": {"r²SCAN": 7.75, "PBEsol": 8.31, "RPBE": 7.48, "optB86b-vdW": 7.87}}, "binding energy of the lowest pair, eV": {"r²SCAN": -0.05, "PBEsol": -0.06, "RPBE": -0.07, "optB86b-vdW": -0.06}, "activation energy at a fixed concentration of vacancies, eV": {"r²SCAN": 6.34, "PBEsol": 6.45, "RPBE": 6.08, "optB86b-vdW": 6.24}, "r²SCAN binding energy of a pair 5.43 Å apart, partly with the quicker settings, eV": -0.18, "the path's highest hop that moves the guest": {"in which": "the guest moves 2.87 Å", "its top over the lowest pair, eV": {"r²SCAN": 3.44, "PBEsol": 3.56, "RPBE": 3.52, "optB86b-vdW": 3.46}}, "directions": "That barrier is for travel within the (0 0 1) plane or any equivalent. A vacancy that goes further than 5.7 Å from the guest wasn't tried, and might open more directions at that barrier.", "migration barrier in all three dimensions (an upper bound), eV": {"r²SCAN": 9.76, "PBEsol": 9.66, "RPBE": 9.25, "optB86b-vdW": 9.61}, "agreement": "r²SCAN, PBEsol, RPBE and optB86b-vdW put the migration barrier from 6.02 to 6.39 eV, a spread of 6% of r²SCAN's value."}, "rates": {"about": "Each is log₁₀ of a rate in s⁻¹, as ν exp(−E/kT) with that functional's energy. ν is 4.3 THz, the frequency in a sine-shaped well of the limiting hop's r²SCAN height, length and mass. That leaves out the entropy and the number of equivalent hops, which can add two or more decades, and an error of 0.1 eV is 0.75 decades at 400 °C.", "one pair's passages over the highest saddle": {"100 °C": {"r²SCAN": -72.3, "PBEsol": -73.7, "RPBE": -68.7, "optB86b-vdW": -70.7}, "400 °C": {"r²SCAN": -34.5, "PBEsol": -35.2, "RPBE": -32.4, "optB86b-vdW": -33.6}, "800 °C": {"r²SCAN": -16.9, "PBEsol": -17.4, "RPBE": -15.6, "optB86b-vdW": -16.4}}}, "the lowest form, in r²SCAN": {"form": "The guest is on a site of Hf, 0.13 Å from its centre. Empty site: Hf (3.0 Å from the guest).", "guest's nearest atoms' distances, Å": {"B": [2.56, 2.56, 2.57, 2.57, 2.61, 2.61, 2.61, 2.61, 2.65, 2.65, 2.66, 2.66], "Hf": [3.08, 3.08, 3.2, 3.21, 3.27]}, "guest's Bader charge, e": 1.22, "guest's Bader volume, Å³": 16.2, "guest's moment, μB": 0.0, "relaxation volume, Å³": 9.8, "atoms around the guest (x y z from it, Å)": "B -1.54 -0.81 -1.88; B -1.54 -0.81 1.88; B 0.07 -1.74 -1.88; B 0.07 -1.74 1.88; B -1.54 1.03 -1.84; B -1.54 1.03 1.84; B 1.66 -0.82 -1.84; B 1.66 -0.82 1.84; B 0.06 1.95 -1.80; B 0.06 1.95 1.80; B 1.66 1.03 -1.80; B 1.66 1.03 1.80; Hf -3.08 0.10 0.00; Hf 1.63 -2.62 0.00; Hf -1.51 2.83 0.00; Hf 3.21 0.11 0.00; Hf 1.64 2.83 0.00"}, "the highest saddle, in r²SCAN": {"on a hop in which": "an atom of Hf moves 3.05 Å", "that atom's nearest atoms' distances, Å": {"B": [2.22, 2.22, 2.24, 2.24, 2.87, 2.87], "Hf": [2.75, 2.84]}, "guest's nearest atoms' distances, Å": {"B": [2.58, 2.58, 2.58, 2.58, 2.61, 2.61, 2.61, 2.61, 2.65, 2.65, 2.65, 2.65], "Hf": [3.1, 3.1, 3.21, 3.21, 3.26]}, "guest's Bader charge, e": 1.23, "guest's Bader volume, Å³": 16.1, "guest's moment, μB": 0.0, "relaxation volume, Å³": 16.4, "atoms around the guest (x y z from it, Å)": "B -1.56 -0.82 1.88; B -1.56 -0.82 -1.88; B 0.05 -1.79 1.86; B 0.05 -1.79 -1.86; B -1.55 1.02 1.83; B -1.55 1.02 -1.83; B 1.66 -0.83 1.84; B 1.66 -0.83 -1.84; B 1.65 1.02 1.80; B 1.65 1.02 -1.80; B 0.05 1.94 1.80; B 0.05 1.94 -1.80; Hf 1.73 -2.57 0.00; Hf -3.10 0.10 0.00; Hf 3.21 0.11 0.00; Hf -1.53 2.83 0.00; Hf 1.63 2.83 0.00"}, "path": {"about": "Energies here are r²SCAN's with the quicker settings, over form A, which is the lowest with the final ones. These hops can be repeated without end, and each round advances the guest by 1.57 Å along [0 1 0] on average.", "forms": {"A": {"energy, eV": 0.0, "form": "The guest is on a site of Hf, 0.13 Å from its centre. Empty site: Hf (3.0 Å from the guest)."}, "B": {"energy, eV": 0.14, "form": "The guest is on a site of Hf, 0.01 Å from its centre. Empty site: Hf (5.4 Å from the guest)."}}, "hops": [{"from": "A", "to": "B", "in which": "an atom of Hf moves 3.05 Å", "top, eV": 6.32}, {"from": "B", "to": "A", "in which": "an atom of Hf moves 3.05 Å", "top, eV": 6.32}, {"from": "A", "to": "A", "in which": "the guest moves 2.87 Å", "top, eV": 3.5}]}, "run_times": ["r²SCAN relaxation of the perfect supercell, in our DFT code (192 atoms): 156 s on 16 vCPUs (AMD EPYC).", "r²SCAN single points at the full cutoff, on the fine mesh with a search for lower electronic states, and on the coarse mesh, in our DFT code, 2 runs (191 to 192 atoms): 618 to 820 s each on 32 vCPUs (AMD EPYC, Intel Xeon).", "single points in PBEsol, RPBE, optB86b-vdW, in our DFT code, 2 runs (191 to 192 atoms): 311 to 330 s each on 8 vCPUs (AMD EPYC).", "relaxations of a reference crystal or molecule in each functional, in our DFT code, 8 runs (2 to 36 atoms): 8 to 49 s each on 8 vCPUs (AMD EPYC).", "a search for forms and paths with the learned potential PET-OMat-S 1.0, which only proposes structures (191 atoms): 2,900 s on 8 vCPUs (AMD EPYC).", "a stretch of the search for the lowest path, which is many r²SCAN relaxations and elastic bands, in our DFT code (191 atoms): 670 s on one H100.", "r²SCAN single points at the full cutoff, on the fine mesh with a search for lower electronic states, and on the coarse mesh, in our DFT code, 6 runs (191 to 192 atoms): 43 to 47 s each on one H100.", "single points in PBEsol, RPBE, optB86b-vdW, in our DFT code, 2 runs (191 to 192 atoms): 12 to 39 s each on one H100.", "a search for single sites' forms with the learned potential PET-OMat-S 1.0, which only proposes structures, 2 runs (191 to 192 atoms): 116 to 1,089 s each on 4 vCPUs (AMD EPYC).", "r²SCAN relaxations of one site, in our DFT code, 2 runs (191 to 192 atoms): 166 to 224 s each on 8 vCPUs (AMD EPYC, AMD EPYC 9755)."]}